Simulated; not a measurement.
{"formula": "MnV2Te4", "space_group": "C2/m", "property": "magnetic ground state among collinear orders", "method": {"name": "r²SCAN", "program": "dft", "known_error": "On metals of V to Ni other than oxides and halides in our tests, it told rightly whether a magnet has a net moment or is an antiferromagnet in 82 of 96, made strong magnets' net moments 14% too large on average, and gave moments to 13 of 22 that have no magnetic order. Its competing phases and elements may have used one too. Put on one zero, their energies agreed within 0.13 meV per atom in nine of ten, but about one magnetic run in fifty ended in another state."}, "notes": ["The moments are spins alone, and a site's is that within a sphere whose radius is about 0.4 of its atom's shortest bond.", "A label such as Te1 counts that element's sites, in the structure's order.", "The values with spin–orbit coupling rest on a further run, with no atom moved and the spins started along c. All the others leave it out.", "The polarisation is averaged over about 0.1 eV.", "r²SCAN can give a metal moments that are too large, or that the real one lacks, and can choose the wrong order."], "caution": "Some of these results are doubtful; see the notes after them.", "structure": {"cell": {"a": 14.534, "b": 4.002, "c": 6.786, "beta": 116.49}, "sites": [["Mn", "2a", 0, 0, 0], ["V", "4i", 0.2548, 0, 0.2969], ["Te", "4i", 0.1157, 0, 0.4587], ["Te", "4i", 0.3593, 0, 0.0189]], "relaxed_in": "r²SCAN", "starting_structure": "a calculated one from the Alexandria database"}, "values": {"magnetic_order": "ferromagnetic", "kind_of_order_is_decided_in_this_method": true, "net_moment_μB_per_formula_unit": 9.0, "magnetisation_T": 0.59, "site_moments_μB": {"Mn": 4.3, "V": 2.23, "Te1": -0.14, "Te2": -0.1}, "spin_polarisation_at_fermi_level_percent": 100, "whole_band_gap_of_the_insulating_spin_eV": 0.62, "with_spin_orbit": {"sizes_of_spin_moments_μB": {"Mn": 4.3, "V": 2.24}, "net_spin_moment_μB_per_formula_unit": 9.04}, "without_it_on_the_same_k_points": {"sizes_of_spin_moments_μB": {"Mn": 4.3, "V": 2.23}, "net_spin_moment_μB_per_formula_unit": 9.0}, "list_of_orders": [{"order": "parallel spins", "energy_meV_per_magnetic_atom": 0}, {"order": "spins opposed in half of the Mn–V pairs at 3.33 Å, none of the V–V pairs at 4.44 Å and all at 6.39 Å", "energy_meV_per_magnetic_atom": 19.0}, {"order": "spins opposed in none of the Mn–V pairs at 3.33 Å, all of the V–V pairs at 4.44 Å and all at 6.39 Å", "energy_meV_per_magnetic_atom": 36}, {"order": "spins opposed in all of the Mn–V pairs at 3.33 Å, all of the V–V pairs at 4.44 Å and all at 6.39 Å", "energy_meV_per_magnetic_atom": 46}, {"order": "Mn opposed to V (spins opposed in all of the Mn–V pairs at 3.33 Å, none of the V–V pairs at 4.44 Å and none at 6.39 Å)", "energy_meV_per_magnetic_atom": 51}]}, "ground_state": {"method": "r²SCAN", "program": "dft", "energy_above_hull_meV_per_atom": 11}, "notes_on_the_results": {"notes": ["By their coarse meshes of k-points, the list's energies can be several meV off.", "This is the lowest state found from 18 collinear starts. The list's distances and energies, per Mn or V atom, are from rougher runs with fewer k-points, on the structure relaxed from parallel spins. With the two compared states relaxed and with the full k-points, the best other state lies 14.2 meV per Mn or V atom higher. The list leaves out further states, from +83 up.", "It is a half-metal, with its gap in the minority spin."]}}